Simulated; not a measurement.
{"formula": "Y2CuSn6", "space_group": "Cmmm", "property": "electric field gradients and quadrupole couplings", "method": {"name": "r²SCAN", "program": "dft", "known_error": "In our tests on 74 crystals, 83 quadrupole couplings of various elements lay typically 10% from the measured ones, and within 25% four times in five, though small ones can be far off."}, "notes": ["The gradients are for atoms at rest. Vzz is the tensor's principal value of largest size. A coupling is the size of eQVzz/h, for the isotope's tabulated quadrupole moment Q (Stone, IAEA, INDC(NDS)-0833, 2021). A site's number counts its element's sites in the structure's order.", "Spin–orbit coupling is left out, which can move the gradients at and beside Sn. In our tests it moved some heavy elements' by next to nothing, and Bi's in Bi₂Se₃ by over half.", "The remaining notes are on the crystal's structure and ground state.", "r²SCAN puts grey tin, the reference for Sn, about 0.1 eV per atom too far below white tin, the metal (against the real difference in Mehl et al., arXiv:2010.07168). So a metal's formation energy can be about 0.1 eV too high for each Sn atom, as our fit to measured intermetallics also finds, with a wide scatter. That changes its energy above the hull only where elemental Sn is a competing phase."], "caution": "Some of these results are doubtful; see the notes after them.", "values": {"sites": {"Y": {"Vzz_1e21_V_per_m2": 0.88, "asymmetry": 0.53}, "Cu": {"Vzz_1e21_V_per_m2": 0.47, "asymmetry": 0.75, "Vzz_axis": "along b", "isotope": "63Cu", "quadrupole_coupling_size_MHz": 2.49, "highest_NQR_line_MHz": 1.35}, "Sn1": {"Vzz_1e21_V_per_m2": -4.87, "asymmetry": 0.97}, "Sn2": {"Vzz_1e21_V_per_m2": -4.58, "asymmetry": 0.23}, "Sn3": {"Vzz_1e21_V_per_m2": -16.0, "asymmetry": 0.82}}}, "structure": {"cell": {"a": 4.387, "b": 22.56, "c": 4.493}, "sites": [["Y", "4i", 0, 0.1761, 0], ["Cu", "2c", 0.5, 0, 0.5], ["Sn", "4i", 0, 0.4307, 0], ["Sn", "4j", 0, 0.0713, 0.5], ["Sn", "4j", 0, 0.2938, 0.5]], "relaxed_in": "r²SCAN", "starting_structure": "a calculated one from the Open Quantum Materials Database"}, "ground_state": {"method": "r²SCAN", "program": "dft", "energy_above_hull_meV_per_atom": 21, "magnetic_order": "none"}, "notes_on_the_results": {"notes": ["At Cu, a coarser mesh of k-points changes the gradient by 16%.", "By Löwdin's projections, Cu's d orbitals hold 9.72 electrons, and dxy + dx²−y² − (dxz + dyz)/2 − dz² is 0.00, with z along the axis of Vzz. These counts move charge from anions to cations, so they compare only between sites with like neighbours, and to about 0.03 electron. A positive imbalance makes Vzz more positive, but uneven p orbitals, which aren't counted, often outweigh it.", "At Y, Sn1, Sn2 and Sn3, a coarser mesh of k-points may change the gradient by up to a quarter, or by 0.04 × 10²¹ V/m² where it is small.", "Where the asymmetry is near 1, Vzz's sign and axis say little."]}, "run_times": {"this_property": ["r²SCAN single point with electric field gradients, 2 runs (9 atoms): 12 s (800 k-points) and 20 s (1,760 k-points) on 16 vCPUs (AMD EPYC).", "r²SCAN single point (9 atoms, 432 k-points): 41 s on 4 vCPUs (AMD EPYC).", "Together these used 11 vCPU-minutes."]}}